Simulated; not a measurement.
{"material": "amorphous SiO₂/largely crystalline HfO₂ with an oxide layer of 50% Ge and 50% Tl", "family": "dipole layers between amorphous silica and largely crystalline hafnia", "design": {"dopant": "Tl", "codopant": "Ge", "share": 50}, "added_cations_1e14_per_cm2": {"Ge": 3.63, "Tl": 3.63}, "method": "Learned potentials made this structure. NEP89 quenched the two films, and PET-MAD relaxed them, and then, with every mass set to 25 u, melted the middle of the stack at 5000 K, held it at 3200 K for 4.5 ps, cooled it to 1400 K in 9 ps and then to 100 K, and relaxed it. r²SCAN at 500 eV (PAW, Γ point, dipole correction) then relaxed it for up to 12 steps, towards 0.12 eV/Å. Atoms tagged 0 stayed where the potentials put them, and those tagged 2 moved as one body. The undoped stacks' and crystalline oxides' values were calculated beforehand in the DFT code, with the same PAW files. A threshold shift is the vacuum step of a blank, which is the same stack with a layer of HfO₂, less this stack's.", "check_against_measurements": "This method missed its check: for six elements, differences between mean shifts were 0.32 V off, where 0.25 was allowed and predicting no change gives 0.44. That supports a large change's direction, and not its size. The other quantities are unchecked. No measured shift was compared for Ge. No measured shift was compared for Tl.", "limits": "There is no silicon channel, gate metal or fixed charge, and the layer was put at the interface by hand. The potentials have no explicit long-range electrostatics. PET-MAD's energies favour large dipoles more than r²SCAN's do, so it probably exaggerates differences between layers. The slab's free faces can set its gap. The melt's height is fixed by an assumed volume for each oxide, which the added thickness mostly repeats.", "note": "This is one small glass. Its step scatters from glass to glass by 0.6 to 1.2 V, depending on the layer, so only the mean of many is a prediction. A state's shares are as the DFT code divides it among the atoms, and another division would give other shares.", "zero_of_the_shifts": "The blank only adds HfO₂ to HfO₂, which should shift nothing, yet its vacuum step lies 0.26 ± 0.05 V from that of the stack with no layer, for an unknown cause. So the zero of these shifts is unsure by about that much, and those from the blank were mostly more negative than the measured ones.", "threshold_shift_of_all_cells_V": {"mean": -0.809, "standard_error": 0.084, "cells": 128, "mean_from_the_stack_with_no_layer": -0.544}, "r2SCAN": {"vacuum_step_hafnia_less_silica_eV": -1.738, "slab_gap_eV": 3.649, "highest_filled_state_shares": {"O": 0.67, "Si": 0.01, "Hf": 0.01, "Ge": 0.02, "Tl": 0.29}, "lowest_empty_state_shares": {"O": 0.44, "Si": 0.0, "Hf": 0.45, "Ge": 0.1, "Tl": 0.01}, "threshold_shift_V": 0.711, "largest_force_left_eV_per_angstrom": 0.08, "dopants": {"Ge": {"effective_coordination_number": 4.26, "oxygen_bond_angstrom": 1.801, "share_of_its_oxygens_on_Si": 0.12, "share_of_its_oxygens_on_Hf": 0.81}, "Tl": {"effective_coordination_number": 2.87, "oxygen_bond_angstrom": 2.627, "share_of_its_oxygens_on_Si": 0.23, "share_of_its_oxygens_on_Hf": 0.69}}, "Si_O_Si_bridges": 45, "oxygens_on_one_Si": 6, "O_O_bonds": 0}, "structure_from_the_learned_potentials": {"cell_angstrom": [10.5, 10.5, 29.0], "elements": "O Si O Si O O O O O O Si O Si O O O O Si O Si O O O Si O O Si O O O O Si Si Si O O Si O Si O O O O O O O Si Si Si O Si O Si Si O Si O O O O Si O Si Si O O O O O O Si O O Hf O O O O O O O Hf O O Hf O O Hf Hf Hf Hf O O O O O Hf O O O O O Hf O Hf Hf Hf O Hf O Hf Hf O O O Hf O Hf Hf O O O O Hf O O O O O O Hf O O Hf O O Hf O O Hf Hf O O O Ge Ge O Tl O O O Tl O O O Tl O Tl O Ge O Ge", "tags": "100011000101101101011011100110011111000111001110001001111000010000000100112112122211122211122211212112212121122112112112212212222112221121122211111111111111111111", "positions_angstrom": [[1.566, 2.326, 10.549], [8.499, 0.38, 6.342], [6.005, 5.307, 7.934], [9.253, 5.872, 6.877], [4.438, 4.078, 16.479], [6.978, 3.919, 9.865], [2.183, 1.842, 8.122], [8.112, 10.235, 7.785], [0.698, 2.908, 6.202], [6.052, 9.131, 9.285], [9.8, 2.844, 7.049], [9.646, 6.413, 10.662], [0.993, 1.604, 9.217], [5.594, 0.103, 7.315], [2.726, 4.309, 11.65], [8.979, 0.763, 11.002], [1.512, 9.627, 7.791], [6.319, 8.653, 10.815], [10.091, 1.973, 8.386], [8.794, 7.361, 9.698], [4.384, 3.743, 9.664], [7.318, 10.379, 5.33], [6.773, 1.108, 9.552], [4.138, 4.644, 10.982], [6.795, 10.022, 11.612], [7.854, 5.862, 6.044], [1.434, 7.113, 6.027], [10.419, 9.366, 12.095], [2.838, 8.359, 9.752], [1.994, 0.681, 5.762], [9.397, 4.352, 7.415], [9.986, 10.03, 10.669], [2.14, 3.248, 14.603], [1.359, 3.434, 11.694], [10.487, 4.086, 11.178], [4.894, 8.276, 11.49], [5.011, 2.874, 6.127], [5.503, 6.865, 5.826], [4.252, 7.87, 5.834], [7.329, 7.411, 10.452], [4.143, 6.125, 10.352], [0.741, 0.151, 9.903], [9.069, 6.907, 8.14], [4.816, 9.271, 5.118], [9.33, 8.884, 9.761], [5.441, 4.415, 11.967], [6.909, 3.85, 11.494], [2.5, 8.381, 8.183], [2.096, 2.129, 6.518], [8.59, 2.023, 6.319], [3.554, 7.504, 10.944], [5.71, 4.23, 5.546], [5.738, 3.947, 8.81], [9.628, 5.293, 11.822], [8.115, 4.723, 12.134], [7.372, 0.94, 11.048], [7.013, 2.263, 11.913], [1.685, 7.072, 7.647], [0.053, 6.23, 5.909], [9.991, 10.393, 6.036], [1.025, 9.971, 6.261], [1.407, 3.584, 16.05], [6.66, 10.376, 8.497], [6.28, 5.552, 6.333], [3.852, 8.416, 7.301], [5.303, 1.534, 5.245], [3.381, 3.003, 6.093], [5.571, 2.79, 7.671], [1.128, 8.597, 5.433], [1.188, 3.009, 13.257], [5.718, 0.02, 5.692], [2.946, 6.941, 5.342], [4.712, 7.809, 19.912], [6.54, 6.648, 19.688], [6.478, 9.235, 22.062], [4.538, 6.859, 15.683], [9.945, 10.39, 18.424], [6.475, 3.988, 22.063], [8.948, 8.509, 16.817], [8.228, 3.662, 23.874], [8.227, 8.913, 23.875], [4.725, 5.102, 22.357], [9.48, 10.236, 14.627], [8.081, 0.001, 20.271], [8.09, 9.31, 18.444], [9.976, 9.236, 22.058], [1.234, 1.22, 23.822], [8.226, 10.351, 22.348], [1.229, 4.199, 17.954], [1.372, 9.566, 18.628], [3.183, 8.395, 15.97], [9.979, 1.261, 21.867], [4.728, 1.22, 23.821], [2.974, 3.989, 22.064], [6.523, 0.224, 18.316], [4.888, 0.112, 20.246], [4.728, 10.35, 22.349], [2.012, 6.551, 15.817], [1.224, 3.66, 23.882], [6.458, 8.112, 18.167], [1.284, 0.427, 20.206], [6.477, 6.512, 21.872], [2.976, 7.766, 23.453], [8.243, 5.373, 20.264], [2.976, 2.513, 23.449], [3.252, 1.487, 19.818], [9.977, 2.515, 23.45], [1.229, 9.395, 16.569], [1.568, 6.78, 13.785], [1.222, 8.913, 23.876], [1.226, 5.1, 22.356], [9.957, 6.386, 19.75], [10.45, 5.797, 13.101], [2.979, 1.266, 21.861], [1.04, 7.902, 19.69], [2.936, 6.754, 19.695], [4.722, 3.66, 23.877], [4.651, 4.183, 18.51], [4.84, 9.351, 18.463], [9.98, 3.985, 22.062], [8.219, 1.223, 23.819], [1.278, 5.331, 20.176], [1.233, 6.472, 23.825], [1.225, 10.352, 22.348], [8.444, 7.8, 19.672], [2.981, 6.516, 21.869], [2.975, 9.24, 22.067], [9.976, 6.512, 21.872], [8.228, 6.472, 23.827], [0.087, 2.789, 18.731], [9.743, 1.41, 19.77], [6.475, 1.262, 21.863], [4.728, 8.909, 23.875], [6.477, 7.764, 23.453], [2.836, 4.78, 14.3], [5.186, 2.422, 19.444], [9.977, 7.768, 23.451], [3.007, 5.515, 18.034], [6.323, 5.27, 18.29], [6.474, 2.514, 23.447], [8.228, 5.102, 22.354], [4.727, 6.469, 23.831], [2.79, 3.13, 18.889], [10.224, 5.527, 17.982], [9.297, 8.926, 13.387], [3.508, 5.459, 15.886], [4.64, 9.611, 16.456], [2.717, 0.173, 12.769], [7.944, 2.356, 19.534], [2.472, 8.62, 14.178], [7.849, 8.104, 13.187], [7.204, 6.642, 15.064], [10.396, 7.905, 14.492], [4.577, 5.315, 20.219], [3.073, 0.205, 18.369], [8.2, 3.846, 17.364], [2.492, 7.133, 12.067], [5.289, 1.589, 15.412], [3.103, 1.98, 14.637], [10.196, 9.122, 15.803], [3.004, 8.216, 18.121], [6.563, 1.254, 19.855]]}, "structure_after_r2SCAN": {"cell_angstrom": [10.5, 10.5, 29.0], "elements": "O Si O Si O O O O O O Si O Si O O O O Si O Si O O O Si O O Si O O O O Si Si Si O O Si O Si O O O O O O O Si Si Si O Si O Si Si O Si O O O O Si O Si Si O O O O O O Si O O Hf O O O O O O O Hf O O Hf O O Hf Hf Hf Hf O O O O O Hf O O O O O Hf O Hf Hf Hf O Hf O Hf Hf O O O Hf O Hf Hf O O O O Hf O O O O O O Hf O O Hf O O Hf O O Hf Hf O O O Ge Ge O Tl O O O Tl O O O Tl O Tl O Ge O Ge", "tags": "100011000101101101011011100110011111000111001110001001111000010000000100112112122211122211122211212112212121122112112112212212222112221121122211111111111111111111", "positions_angstrom": [[1.541, 2.344, 10.569], [8.499, 0.38, 6.342], [6.005, 5.307, 7.934], [9.253, 5.872, 6.877], [4.541, 4.234, 16.543], [6.972, 3.916, 9.875], [2.183, 1.842, 8.122], [8.112, 10.235, 7.785], [0.698, 2.908, 6.202], [6.073, 9.112, 9.27], [9.8, 2.844, 7.049], [9.646, 6.353, 10.646], [0.995, 1.613, 9.224], [5.594, 0.103, 7.315], [2.73, 4.307, 11.667], [9.002, 0.727, 11.021], [1.512, 9.627, 7.791], [6.326, 8.65, 10.804], [10.091, 1.973, 8.386], [8.809, 7.342, 9.708], [4.379, 3.76, 9.66], [7.318, 10.379, 5.33], [6.786, 1.1, 9.561], [4.141, 4.635, 10.995], [6.803, 10.01, 11.603], [7.854, 5.862, 6.044], [1.434, 7.113, 6.027], [10.496, 9.35, 12.094], [2.838, 8.351, 9.752], [1.994, 0.681, 5.762], [9.397, 4.352, 7.415], [10.026, 10.01, 10.676], [2.25, 3.325, 14.651], [1.37, 3.427, 11.751], [10.465, 4.057, 11.317], [4.898, 8.291, 11.482], [5.011, 2.874, 6.127], [5.503, 6.865, 5.826], [4.252, 7.87, 5.834], [7.347, 7.409, 10.474], [4.133, 6.127, 10.401], [0.761, 0.155, 9.9], [9.069, 6.907, 8.14], [4.816, 9.271, 5.118], [9.366, 8.857, 9.781], [5.439, 4.371, 11.973], [6.922, 3.842, 11.506], [2.5, 8.381, 8.183], [2.096, 2.129, 6.518], [8.59, 2.023, 6.319], [3.552, 7.52, 10.96], [5.71, 4.23, 5.546], [5.738, 3.947, 8.81], [9.623, 5.312, 11.878], [8.1, 4.743, 12.17], [7.397, 0.924, 11.052], [7.057, 2.255, 11.918], [1.685, 7.072, 7.647], [0.053, 6.23, 5.909], [9.991, 10.393, 6.036], [1.025, 9.971, 6.261], [1.55, 3.702, 16.11], [6.66, 10.376, 8.497], [6.28, 5.552, 6.333], [3.852, 8.416, 7.301], [5.303, 1.534, 5.245], [3.381, 3.003, 6.093], [5.571, 2.79, 7.671], [1.128, 8.597, 5.433], [1.269, 3.029, 13.334], [5.718, 0.02, 5.692], [2.946, 6.941, 5.342], [4.854, 8.034, 19.961], [6.698, 6.865, 19.736], [6.634, 9.476, 22.124], [4.642, 6.971, 15.655], [10.097, 10.612, 18.481], [6.632, 4.229, 22.126], [9.034, 8.777, 16.831], [8.384, 3.903, 23.937], [8.384, 9.155, 23.938], [4.882, 5.344, 22.419], [9.648, 10.372, 14.579], [8.236, 0.223, 20.328], [8.234, 9.544, 18.495], [10.133, 9.478, 22.121], [1.39, 1.461, 23.884], [8.382, 10.592, 22.411], [1.396, 4.408, 18.003], [1.511, 9.775, 18.666], [3.295, 8.494, 16.02], [10.136, 1.503, 21.93], [4.884, 1.461, 23.884], [3.13, 4.23, 22.126], [6.654, 0.452, 18.377], [5.02, 0.335, 20.304], [4.884, 10.591, 22.412], [2.116, 6.621, 15.872], [1.381, 3.901, 23.944], [6.607, 8.337, 18.228], [1.442, 0.632, 20.265], [6.633, 6.754, 21.935], [3.132, 8.007, 23.516], [8.394, 5.605, 20.323], [3.132, 2.754, 23.511], [3.392, 1.686, 19.871], [10.133, 2.757, 23.512], [1.342, 9.517, 16.615], [1.598, 6.862, 13.835], [1.379, 9.154, 23.938], [1.383, 5.342, 22.419], [10.116, 6.604, 19.811], [10.456, 5.898, 13.124], [3.136, 1.507, 21.924], [1.18, 8.126, 19.747], [3.079, 6.97, 19.761], [4.879, 3.901, 23.94], [4.797, 4.404, 18.573], [4.973, 9.552, 18.503], [10.136, 4.226, 22.125], [8.376, 1.464, 23.882], [1.431, 5.557, 20.253], [1.389, 6.714, 23.888], [1.382, 10.594, 22.411], [8.618, 8.02, 19.691], [3.138, 6.757, 21.932], [3.132, 9.482, 22.129], [10.133, 6.753, 21.934], [8.385, 6.713, 23.89], [0.25, 3.016, 18.807], [9.907, 1.628, 19.83], [6.631, 1.504, 21.926], [4.884, 9.151, 23.938], [6.634, 8.005, 23.516], [2.928, 4.859, 14.301], [5.335, 2.645, 19.502], [10.133, 8.009, 23.514], [3.159, 5.724, 18.128], [6.464, 5.496, 18.335], [6.631, 2.756, 23.509], [8.385, 5.343, 22.417], [4.883, 6.711, 23.894], [2.943, 3.344, 18.971], [10.392, 5.733, 18.048], [9.382, 9.0, 13.416], [3.625, 5.562, 15.854], [4.736, 9.737, 16.487], [2.772, 0.233, 12.799], [8.104, 2.576, 19.604], [2.533, 8.689, 14.239], [7.921, 8.198, 13.277], [7.285, 6.893, 15.259], [10.464, 7.997, 14.572], [4.744, 5.539, 20.281], [3.21, 0.415, 18.408], [8.388, 4.049, 17.424], [2.494, 7.192, 12.104], [5.435, 1.721, 15.476], [3.24, 2.082, 14.699], [10.318, 9.298, 15.812], [3.135, 8.409, 18.178], [6.713, 1.486, 19.913]]}, "run_times": ["melt and quench of 2 cells with the learned potential PET-MAD, 64 runs (162 atoms): 2,270 to 5,699 s each on 4 vCPUs (AMD EPYC, Intel Xeon).", "r²SCAN relaxation, 128 runs (162 atoms): 89 to 699 s each on 16 vCPUs (AMD EPYC, Intel Xeon).", "HSE06 single point, 4 runs (162 atoms): 408 to 1,136 s each on 16 vCPUs (AMD EPYC, Intel Xeon)."]}